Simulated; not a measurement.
{"formula": "CdBe2Se3", "space_group": "Fdd2", "property": "point defect", "of": {"defect": "interstitial Cd"}, "method": {"name": "r²SCAN supercell at one k-point, searched from several starting structures in PBEsol, corrected for its size, and set against HSE06's band edges", "program": "VASP 6.6.1, with our DFT code for the band edges and the permittivity, and pydefect 0.10.1 for the correction"}, "notes": ["Charges from +2 to −4 were calculated, in a supercell of 72 atoms whose images lie 10.8 Å apart. There, at one mean-value k-point, away from Γ, VASP relaxed 15 defect structures with PBEsol, and then, with r²SCAN, the best at each charge that the defect held. A relaxation stops, often at its first step in the second functional, once it is predicted to gain under 4 meV more in the first or 8 meV in the second, and that gain is counted. One that runs out of steps may have up to 50 meV left. The size correction (after Kumagai and Oba) uses a static permittivity of 8.8 to 9.3 by axis.", "The remaining notes are on the crystal's structure and ground state.", "The gap in r²SCAN is typically 20 to 30% too narrow, by our tests."], "caution": "Some of these results are doubtful; see the notes after them.", "values": {"host_band_gap_eV": 3.34, "stable_charges": [2, 1, 0, -1, -2], "transition_levels": [{"charges": "+2/+1", "above_valence_band_eV": 1.73, "below_conduction_band_eV": 1.61}, {"charges": "+1/0", "above_valence_band_eV": 2.14, "below_conduction_band_eV": 1.2}, {"charges": "0/-1", "above_valence_band_eV": 2.95, "below_conduction_band_eV": 0.39}, {"charges": "-1/-2", "above_valence_band_eV": 3.23, "below_conduction_band_eV": 0.11}], "formation_energy_with_fermi_level_at_valence_band_top_eV": {"+2": 0.4, "+1": 2.13, "0": 4.28, "-1": 7.23, "-2": 10.46, "-3": 14.49}, "formation_energy_with_fermi_level_in_mid_gap_eV": 3.75, "growth_for_these_energies": {"favours_the_defect": "most", "chemical_potentials_from_elements_at_0_K_eV": {"Cd": 0.0}, "in_equilibrium_with": ["the phases into which the crystal would decompose, in its place", "elemental Cd"]}, "opposite_growth": {"chemical_potentials_from_elements_at_0_K_eV": {"Cd": -1.53}, "in_equilibrium_with": ["the phases into which the crystal would decompose, in its place", "elemental Se", "solid CdSe from the Materials Project"], "adds_to_formation_energy_eV": 1.53}, "unpaired_electrons": {"+2": 0, "+1": 1, "0": 0, "-1": 1, "-2": 0}, "capture_of_a_carrier": {"charge_before": 1, "captures": "hole", "zero_phonon_line_eV": 1.73, "relaxation_energy_eV": 0.37, "mean_phonon_energy_meV": null, "huang_rhys_factor": null, "classical_barrier_to_nonradiative_capture_eV": null, "emission_peak_if_radiative_eV": 1.36, "emission_width_at_300_K_eV": 0.36}}, "structure": {"cell": {"a": 7.817, "b": 23.376, "c": 10.769}, "sites": [["Cd", "16b", 0.0056, 0.172, 0], ["Be", "8a", 0, 0, 0.0007], ["Be", "8a", 0, 0, 0.4989], ["Be", "16b", 0.0016, 0.1649, 0.4972], ["Se", "16b", 0.0033, 0.2635, 0.1389], ["Se", "16b", 0.0268, 0.4243, 0.6218], ["Se", "16b", 0.0283, 0.082, 0.6102]], "relaxed_in": "r²SCAN", "starting_structure": "a calculated one from the Alexandria database"}, "ground_state": {"method": "r²SCAN", "program": "our DFT code", "energy_above_hull_meV_per_atom": 52, "magnetic_order": "none"}, "notes_on_the_results": {"notes": ["Aligned by the mean electrostatic potential, HSE06's valence-band top lies 0.31 eV below r²SCAN's, and its conduction-band bottom 0.11 eV above r²SCAN's, whose gap is 2.92 eV with the supercell's settings. Unless it is said below, a deep level stays put while those edges move, so its depth changes by that edge's shift.", "At a charge of +2, it has 4 Se at 2.56 Å, 4 Be at 2.84 to 2.95 Å and 2 Cd at 2.92 Å. At a charge of +1, with one unpaired electron and 37% of the atoms' spin on one Cd, it has 2 Be at 2.56 to 2.74 Å, 5 Se at 2.67 to 3.05 Å and 2 Cd at 2.68 to 2.87 Å, and one Cd atom has moved 1.0 Å away from it. At a charge of 0, it has 2 Be at 2.53 to 2.57 Å, 2 Cd at 2.62 to 2.87 Å and 3 Se at 2.70 to 2.92 Å, and one Cd atom has moved 1.1 Å away from it. At a charge of −1, with one unpaired electron and 45% of the atoms' spin on one Cd and one Se, it has 2 Be at 2.60 to 2.64 Å, 2 Cd at 2.69 to 2.92 Å and 5 Se at 2.70 to 3.13 Å, and one Cd atom has moved 1.5 Å away from it. At a charge of −2, it has 2 Be at 2.62 to 2.98 Å, 2 Cd at 2.66 Å and 4 Se at 2.77 to 3.16 Å, and one Cd atom has moved 1.5 Å away from it.", "These energies put the crystal 52 meV per atom above its competing phases of other formulas, so it is taken as level with them, which narrows the chemical potentials' range or fixes them.", "At a charge of +1 the defect can capture a hole from the valence-band top, which frees 1.73 eV. The atoms then rearrange, by 25.2 amu^½ Å in mass-weighted distance, and give 0.37 eV to phonons, so the emission peaks at 1.36 eV. Of that relaxation, 0.12 eV is the correction for the cell's size, mostly for the ions' polarisation beyond it. The motion and its forces are only those within the cell. An atom moves by 1.5 Å or more, so that distance is too long if a like site lies nearer. By the forces that set off that motion, the phonons' mean energy is 39 meV, and so the Huang–Rhys factor is 9.5. That makes the band 0.29 eV wide at half its height in the cold, and 0.36 eV at 300 K. The two states' parabolas cross 1.2 eV up, which is the classical barrier to capture without light. Any error in HSE06's gap passes into these energies. One pair of parabolas doesn't describe so long a move, so the phonons' energy, the Huang–Rhys factor and the barrier can't be trusted. In our tests in GaN, this method's emission peaks were 0.15 to 0.9 eV too low.", "That near the conduction-band bottom, and at so high a charge, (−1/−2) may not lie in the gap at all, given the error of the correction for the cell's size.", "With the Fermi level at the valence-band top, the formation energy is 18.28 eV at a charge of −4. By these runs that charge is never stable, and in a larger cell the defect may not keep it.", "No growth is in equilibrium with so unstable a crystal. Its own atoms' chemical potentials are on average 0.05 eV higher than those that are used, and one element's may be many times that, which would shift the formation energies, but not the levels.", "Each charge's spin was chosen at a k-point that splits degenerate levels, and in PBEsol unless another came close there, so a higher one may be the true one. Only its likeliest places were calculated, so a lower one may have been missed. Only the nearest neighbours are listed, so longer bonds may be left out. HSE06 often makes so wide a gap too narrow, by a few tenths of an eV or, in the widest, by over 2 eV, so levels may lie further from one edge or both than is given, and one just inside the true gap may be missed. The edges' error also passes into the formation energies of charged states, and of those with a shallow or localised carrier."], "on_the_method": {"known_error": "This sort of defect wasn't checked systematically, but donors' levels deeper than 0.1 eV were 0.4 eV from measured ones on average, and anion vacancies' 0.6 eV; formation energies were 0.5 eV off for Schottky and Frenkel pairs, nearly all in halides, and a like calculation of neutral oxygen vacancies was 0.8 eV off."}}, "run_times": {"this_property": ["Our DFT code, r²SCAN single point (24 atoms, 25 k-points): 26 s on 4 vCPUs (AMD EPYC).", "Our DFT code, HSE06 single point with band energies (24 atoms, 25 k-points, bands at 2 k-points): 4.1 min on 16 vCPUs (AMD EPYC).", "Our DFT code, r²SCAN single point with band energies (24 atoms, 48 k-points, bands at 4 k-points): 36 s on 4 vCPUs (AMD EPYC).", "Our DFT code, r²SCAN DFPT Γ-point phonons, permittivity and Born charges with their ground state (24 atoms, 32 k-points, further k-points of its own for the field's response): 3.4 min on 16 vCPUs (AMD EPYC).", "pydefect, finite-size charge corrections, 21 runs: 2 to 3 s each on 4 vCPUs, summing to 48 s.", "Its runs, timed or not, include those on the perfect crystal, and any on an element, but not those behind its hull of competing phases."]}}